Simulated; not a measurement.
{"formula": "NiV5(PO4)6", "space_group": "P1", "property": "orbital make-up of the electronic states", "method": {"name": "r²SCAN+U (U = 2.4 eV on Ni and 1 eV on V), with Löwdin's projections of the states", "program": "our DFT code", "known_error": "In our tests on eleven compounds of Cr to Ni, VASP's U, which acts on other orbitals than our DFT code's, gave the d states 1 to 9 points more of the valence edge, in one made the lowest empty state another band's, and moved the d states' centre up by up to 0.4 eV and the anion's p down by up to 0.6 in the five where those were compared, while another choice of orbitals often changes a share by 10 to 60% of itself."}, "notes": ["Our DFT code projects the states on free atoms' orbitals, made orthogonal by Löwdin's method, and our own script averages over energy, so counts and shares are approximate.", "A shell's centre is the mean energy of the middle 80% of its filled states, over all its element's atoms, and its marks are the means around their 10% and 90% points. Its count includes its share of the bonds, so a formally empty shell has one too.", "What a shell has below the lowest energy that is counted, as in the 2s bands of N, O and F, is left out, so its count can be short.", "Energies are from the valence-band top, and states are counted down to −12 eV. A shell may have gaps between its marks, so its centre is a mean and needn't be a level. Weight in a distant band can pull a mark far out, and the centre too.", "The U lowers the filled states of the shell that it acts on and raises the empty ones, so these figures depend on its size.", "The shares of the highest filled and the lowest empty state are means over any states that are degenerate with them. Those within 0.3 eV can differ, since a flatter band nearby can outweigh that state.", "The rest of the states lies in shells that aren't named, such as most elements' outer s, or in no orbital, as between the atoms. Most metals' empty p shells aren't projected on, so their neighbours' counts and shares take in part of that weight.", "The remaining notes are on the crystal's structure and ground state.", "In our tests on oxides, the gap in r²SCAN with a U missed measured ones by 0.5 eV on average, and was about as often too wide as too narrow.", "r²SCAN+U can choose the wrong magnetic order, or give one to a crystal that really has none.", "With a U, an order of the d orbitals can distort a crystal far more than it really does."], "caution": "The crystal's structure or ground state is in some doubt; see the notes after the results.", "values": {"filled_shells": {"Ni 3d": {"electrons_per_atom": 8.2, "centre_eV": -3.34, "lower_mark_eV": -6.3, "upper_mark_eV": -1.7}, "V 3d": {"electrons_per_atom": 3.0, "centre_eV": -3.07, "lower_mark_eV": -8.0, "upper_mark_eV": -0.3}, "P 3p": {"electrons_per_atom": 1.0, "centre_eV": -7.02, "lower_mark_eV": -8.4, "upper_mark_eV": -3.9}, "O 2p": {"electrons_per_atom": 5.0, "centre_eV": -4.84, "lower_mark_eV": -8.5, "upper_mark_eV": -2.2}}, "shares_within_0.3_eV_of_the_valence_band_top_percent": {"V 3d": 82, "O 2p": 16, "P 3p": 1, "the rest": 2}, "shares_within_0.3_eV_of_the_conduction_band_bottom_percent": {"V 3d": 78, "O 2p": 18, "P 3p": 1, "the rest": 2}, "shares_of_the_highest_filled_state_percent": {"V 3d": 87, "O 2p": 12, "the rest": 1}, "shares_of_the_lowest_empty_state_percent": {"V 3d": 75, "O 2p": 21, "P 3p": 1, "the rest": 2}, "other_spins_edge_below_the_valence_band_top_eV": 0.99, "other_spins_edge_above_the_conduction_band_bottom_eV": 0.23, "top_and_bottom_have_opposite_spins": false}, "structure": {"cell": {"a": 8.322, "b": 8.341, "c": 8.409, "alpha": 61.24, "beta": 61.39, "gamma": 61.6}, "sites": [["Ni", "1a", 0, 0, 0], ["V", "1a", 0.1412, 0.1411, 0.1425], ["V", "1a", 0.2851, 0.2812, 0.2845], ["V", "1a", 0.4967, 0.4975, 0.4997], ["V", "1a", 0.6409, 0.6386, 0.6423], ["V", "1a", 0.7863, 0.7848, 0.7869], ["P", "1a", 0.0961, 0.3922, 0.6886], ["P", "1a", 0.1871, 0.8924, 0.601], ["P", "1a", 0.3926, 0.6872, 0.1004], ["P", "1a", 0.5974, 0.184, 0.8934], ["P", "1a", 0.6877, 0.0977, 0.3948], ["P", "1a", 0.8924, 0.5975, 0.187], ["O", "1a", 0.0274, 0.8204, 0.6443], ["O", "1a", 0.0495, 0.3933, 0.1975], ["O", "1a", 0.092, 0.2392, 0.8872], ["O", "1a", 0.1338, 0.3267, 0.533], ["O", "1a", 0.1607, 0.9547, 0.7523], ["O", "1a", 0.1956, 0.0508, 0.3992], ["O", "1a", 0.2395, 0.888, 0.0942], ["O", "1a", 0.2547, 0.4731, 0.635], ["O", "1a", 0.3232, 0.5311, 0.1375], ["O", "1a", 0.3891, 0.7324, 0.5713], ["O", "1a", 0.3931, 0.1919, 0.05], ["O", "1a", 0.471, 0.6335, 0.2577], ["O", "1a", 0.5335, 0.1357, 0.3236], ["O", "1a", 0.5518, 0.7052, 0.9004], ["O", "1a", 0.5692, 0.3864, 0.7339], ["O", "1a", 0.6329, 0.255, 0.4739], ["O", "1a", 0.6427, 0.0252, 0.8219], ["O", "1a", 0.7068, 0.8959, 0.5524], ["O", "1a", 0.7322, 0.5682, 0.3886], ["O", "1a", 0.748, 0.1572, 0.9588], ["O", "1a", 0.8224, 0.6413, 0.0281], ["O", "1a", 0.888, 0.0955, 0.2404], ["O", "1a", 0.8941, 0.5526, 0.7078], ["O", "1a", 0.9574, 0.7489, 0.1606]], "relaxed_in": "r²SCAN+U (U = 2.4 eV on Ni and 1 eV on V)", "starting_structure": "a calculated one from the Materials Project"}, "ground_state": {"method": "r²SCAN+U", "program": "our DFT code", "energy_above_hull_meV_per_atom": 62, "magnetic_order": "ferrimagnetic", "kind_of_order_is_decided_in_this_method": false}, "notes_on_the_results": {"notes": ["The remaining notes are on the crystal's structure and ground state.", "The crystal's structure is within 0.1 Å of space group R3.", "The crystal's relaxation began in space group R3 with 36 atoms in the primitive cell, and didn't keep that symmetry.", "The magnetic order is undecided, since the lowest states are too close to rank with confidence.", "The electrons with a U may settle in several states, and this is the lowest that a search found in this cell."]}, "run_times": {"this_property": ["Our DFT code, r²SCAN+U single point with density of states (36 atoms, 5×5×5 k-mesh, 8×8×8 k-mesh for the density of states, spin-polarised): 16 min on 16 vCPUs (AMD EPYC)."]}}